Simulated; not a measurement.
{"series": "Al(N(CH3)2)Br2* → Al(N(CH3)2)Br* + Br*, on the clean faces of conductors", "what_changes": "the face", "about": "These values are gathered from the members' own records, and the series may have further members that aren't given here. A pair of members is compared in the methods that have both. The methods disagree on it if two put it in opposite orders, each by more than any stated margin, and it's otherwise too close to tell if one is within that margin. Signs are counted likewise. A percentage is null where the mean size is within the margin. Agreement between methods doesn't show that they're right.", "quantities": [{"quantity": "the reaction's energy, in eV", "methods_and_checks": ["Plane-wave PAW DFT. rev-vdW-DF2 made the structures and vibrations, from starts that learned potentials proposed, and r²SCAN+rVV10, optB88-vdW and RPBE are single points on those structures. optB88-vdW is close kin to rev-vdW-DF2, so their agreement shows little, and RPBE has no dispersion, so it binds large fragments too weakly. A star marks what is adsorbed. Each fragment is alone in its cell on a clean face, where a film that grows is crowded and rough. Energies are electronic, with no zero-point energy unless they say so. Against 9 binding energies of H, O and small molecules on Ru, Rh and Ir, derived from measurements, the mean absolute error was 0.33 eV (29% of the mean size) in rev-vdW-DF2, 0.49 (43%) in r²SCAN+rVV10, 0.33 (29%) in optB88-vdW and 0.29 (25%) in RPBE. In rev-vdW-DF2, all of them were too strong. RPBE's error is mostly that of NH₃ and two alkanes, which it binds too weakly or not at all. In rev-vdW-DF2, 7 differences between them of over 0.2 eV (0.61 on average) were 25% off, and 100% had the right sign. So rev-vdW-DF2 missed our pass mark (0.2 eV and 25%, with differences under 50% off and 85% right in sign). Trends between faces are barely tested. No measured case had a halogen, a precursor or a large ligand, or was on Mo or a compound. In all 26 whole reactions that were checked against tabulated enthalpies (of metal halides, carbonyls and RuO₄), all four methods put the way from the gaseous precursor to the film too far uphill, by a mean 1.6 to 1.9 eV a molecule (47% to 57% of the mean size). Their spread doesn't show this error, and how it's shared among the steps is unknown."], "members": [{"member": "Al₃Sc(111)", "rev-vdW-DF2": -0.19, "r²SCAN+rVV10": -0.19, "optB88-vdW": -0.15, "RPBE": -0.26}, {"member": "Al₃Ta(110)", "rev-vdW-DF2": 0.41, "r²SCAN+rVV10": 0.47, "optB88-vdW": 0.42, "RPBE": 0.24}, {"member": "Al₃Ti(110)", "rev-vdW-DF2": 0.13, "r²SCAN+rVV10": 0.14, "optB88-vdW": 0.15, "RPBE": -0.01}, {"member": "D0₂₃-ZrAl₃(110)", "rev-vdW-DF2": -0.09, "r²SCAN+rVV10": -0.07, "optB88-vdW": -0.06, "RPBE": -0.22}, {"member": "γ-TiAl(110)", "rev-vdW-DF2": 0.1, "r²SCAN+rVV10": 0.14, "optB88-vdW": 0.12, "RPBE": 0.01}], "agreement": {"margin": 0.05, "all methods but RPBE": {"on_each_member's_sign": {"agree": 5, "disagree": 0}, "on_each_pair's_order": {"agree": 9, "disagree": 0, "too_close_to_tell": 1}}, "all methods": {"on_each_member's_sign": {"agree": 3, "disagree": 0, "too_close_to_tell": 2}, "on_each_pair's_order": {"agree": 8, "disagree": 0, "too_close_to_tell": 2}}, "r²SCAN+rVV10 against rev-vdW-DF2": {"on_each_member's_sign": {"agree": 5, "disagree": 0}, "on_each_pair's_order": {"agree": 9, "disagree": 0, "too_close_to_tell": 1}, "mean_difference": 0.026, "mean_absolute_difference_as_percent_of_the_mean_size": 14.1, "mean_absolute_difference_in_changes_between_members_as_percent_of_their_mean_size": 10.6}, "optB88-vdW against rev-vdW-DF2": {"on_each_member's_sign": {"agree": 5, "disagree": 0}, "on_each_pair's_order": {"agree": 9, "disagree": 0, "too_close_to_tell": 1}, "mean_difference": 0.024, "mean_absolute_difference_as_percent_of_the_mean_size": 13.0, "mean_absolute_difference_in_changes_between_members_as_percent_of_their_mean_size": 4.9}, "RPBE against rev-vdW-DF2": {"on_each_member's_sign": {"agree": 3, "disagree": 0, "too_close_to_tell": 2}, "on_each_pair's_order": {"agree": 8, "disagree": 0, "too_close_to_tell": 2}, "mean_difference": -0.12, "mean_absolute_difference_as_percent_of_the_mean_size": 65.2, "mean_absolute_difference_in_changes_between_members_as_percent_of_their_mean_size": 17.6}}}, {"quantity": "the barrier, as the rise from the reactants to the highest of them, the top and the products, in eV", "methods_and_checks": ["Plane-wave PAW DFT. rev-vdW-DF2 made the structures and vibrations, from starts that learned potentials proposed, and r²SCAN+rVV10, optB88-vdW and RPBE are single points on those structures. optB88-vdW is close kin to rev-vdW-DF2, so their agreement shows little, and RPBE has no dispersion, so it binds large fragments too weakly. A star marks what is adsorbed. Each fragment is alone in its cell on a clean face, where a film that grows is crowded and rough. Energies are electronic, with no zero-point energy unless they say so. Against 15 barriers of small molecules on Ru, Rh, Ir and NiAl, derived from measurements (three are those of functionals that match molecular beams, one of them RPBE), the mean absolute error was 0.41 eV (46% of the mean size) in rev-vdW-DF2, 0.50 (55%) in r²SCAN+rVV10, 0.35 (39%) in optB88-vdW and 0.16 (18%) in RPBE. On average rev-vdW-DF2 put the 7 from the gas 0.56 eV (77%) too low, the 5 splittings on the surface 0.29 eV (31%) too low and the 3 recombinations 0.28 eV (22%) too high. In rev-vdW-DF2, 29 differences between them of over 0.2 eV (0.87 on average) were 58% off, and 86% had the right sign. So rev-vdW-DF2 missed our pass mark (0.2 eV and 25%, with differences under 50% off and 85% right in sign). RPBE met it. Trends between faces are barely tested. No measured case had a halogen, a precursor or a large ligand, or was on Mo or a silicide. In all 26 whole reactions that were checked against tabulated enthalpies (of metal halides, carbonyls and RuO₄), all four methods put the way from the gaseous precursor to the film too far uphill, by a mean 1.6 to 1.9 eV a molecule (47% to 57% of the mean size). Their spread doesn't show this error, and how it's shared among the steps is unknown."], "members": [{"member": "Al₃Sc(111)", "rev-vdW-DF2": 0.06, "r²SCAN+rVV10": 0.11, "optB88-vdW": 0.08, "RPBE": 0.06}, {"member": "Al₃Ta(110)", "rev-vdW-DF2": 0.49, "r²SCAN+rVV10": 0.56, "optB88-vdW": 0.52, "RPBE": 0.44}, {"member": "Al₃Ti(110)", "rev-vdW-DF2": 0.16, "r²SCAN+rVV10": 0.18, "optB88-vdW": 0.16, "RPBE": 0.13}, {"member": "D0₂₃-ZrAl₃(110)", "rev-vdW-DF2": 0.07, "r²SCAN+rVV10": 0.09, "optB88-vdW": 0.08, "RPBE": 0.05}, {"member": "γ-TiAl(110)", "rev-vdW-DF2": 0.15, "r²SCAN+rVV10": 0.2, "optB88-vdW": 0.15, "RPBE": 0.14}], "agreement": {"margin": 0.05, "all methods but RPBE": {"on_each_member's_sign": {"agree": 5, "disagree": 0}, "on_each_pair's_order": {"agree": 8, "disagree": 0, "too_close_to_tell": 2}}, "all methods": {"on_each_member's_sign": {"agree": 4, "disagree": 0, "too_close_to_tell": 1}, "on_each_pair's_order": {"agree": 8, "disagree": 0, "too_close_to_tell": 2}}, "r²SCAN+rVV10 against rev-vdW-DF2": {"on_each_member's_sign": {"agree": 5, "disagree": 0}, "on_each_pair's_order": {"agree": 8, "disagree": 0, "too_close_to_tell": 2}, "mean_difference": 0.042, "mean_absolute_difference_as_percent_of_the_mean_size": 22.6, "mean_absolute_difference_in_changes_between_members_as_percent_of_their_mean_size": 13.7}, "optB88-vdW against rev-vdW-DF2": {"on_each_member's_sign": {"agree": 5, "disagree": 0}, "on_each_pair's_order": {"agree": 8, "disagree": 0, "too_close_to_tell": 2}, "mean_difference": 0.012, "mean_absolute_difference_as_percent_of_the_mean_size": 6.5, "mean_absolute_difference_in_changes_between_members_as_percent_of_their_mean_size": 8.4}, "RPBE against rev-vdW-DF2": {"on_each_member's_sign": {"agree": 4, "disagree": 0, "too_close_to_tell": 1}, "on_each_pair's_order": {"agree": 8, "disagree": 0, "too_close_to_tell": 2}, "mean_difference": -0.022, "mean_absolute_difference_as_percent_of_the_mean_size": 11.8, "mean_absolute_difference_in_changes_between_members_as_percent_of_their_mean_size": 12.6}}}]}